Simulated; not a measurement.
{"formula": "RbK3Na2Bi2", "space_group": "P3m1", "property": "band gap", "method": {"name": "HSE06, without phonons or spin–orbit coupling, but for the values that name the coupling", "program": "dft", "known_error": "In our tests on 27 semiconductors to which it gave under 1 eV, HSE06 missed the measured gap by 0.2 eV on average."}, "notes": ["The change that spin–orbit coupling makes to the gap is from HSE06 made self-consistent with it.", "In our tests on 16 gaps under 4 eV, HSE06 with the coupling was 0.2 eV narrower than measured on average, and it can be 1 eV narrower in an ionic crystal."], "caution": "Some of these results are doubtful; see the notes after them.", "values": {"band_gap_eV": 0.41, "gap_type": "direct", "valence_top_at": "Γ", "conduction_bottom_at": "Γ", "least_direct_gap_eV": 0.41, "band_gap_with_spin_orbit_eV": 0.0}, "structure": {"cell": {"a": 5.708, "c": 11.257}, "sites": [["Rb", "1a", 0, 0, 0], ["K", "1a", 0, 0, 0.3303], ["K", "1b", "1/3", "2/3", 0.4989], ["K", "1b", "1/3", "2/3", 0.8258], ["Na", "1c", "2/3", "1/3", 0.1749], ["Na", "1c", "2/3", "1/3", 0.659], ["Bi", "1a", 0, 0, 0.6604], ["Bi", "1b", "1/3", "2/3", 0.1699]], "relaxed_in": "r²SCAN+rVV10", "starting_structure": "a calculated one from the Open Quantum Materials Database"}, "ground_state": {"method": "r²SCAN+rVV10", "program": "dft", "energy_above_hull_meV_per_atom": 5, "band_gap_eV": 0.35, "band_gap_with_spin_orbit_eV": 0.0, "magnetic_order": "none"}, "notes_on_the_results": {"notes": ["With the coupling, any gap is under 0.05 eV."]}, "run_times": {"this_property": ["HSE06 single point with band energies, 2 runs (8 atoms): 33 s (36 k-points, bands at 3 k-points) and 63 s (75 k-points, bands at 5 k-points) on 16 vCPUs (Intel Xeon).", "HSE06+SOC single point with band energies (8 atoms, 36 k-points, bands at 1 k-point): 1.7 min on 16 vCPUs (Intel Xeon).", "Together these used 53 vCPU-minutes."]}}